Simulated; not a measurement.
{"title": "Selective deposition: TiCl₄ [titanium tetrachloride] on a layer of the inhibitor SiMe₃(NMe₂) [(dimethylamino)trimethylsilane] on amorphous TiO₂ with 4.1 OH per nm²", "layer": {"each_molecule_binds_by": "SiMe₃(NMe₂) + H* → SiC₃H₉* + C₂H₇N", "molecules_in_the_full_cell": 5, "molecules_per_nm2": 3.4, "note": "The layer is taken as given here, whether or not it would form and last at a process's temperature."}, "notation": "A star marks what is bound to the surface, and an inhibitor's group is written as its formula in square brackets.", "series": [{"series": "Selective deposition: TiCl₄ [titanium tetrachloride] on a layer of SiMe₃(NMe₂) [(dimethylamino)trimethylsilane] on each surface", "what_changes": "the surface"}, {"series": "Selective deposition: each precursor on a layer of SiMe₃(NMe₂) [(dimethylamino)trimethylsilane] on amorphous TiO₂ with 4.1 OH per nm²", "what_changes": "the precursor"}, {"series": "Selective deposition: TiCl₄ [titanium tetrachloride] on a layer of each inhibitor on amorphous TiO₂ with 4.1 OH per nm²", "what_changes": "the inhibitor"}], "method": {"slab": "The slab is a free film of fixed area, which a learned potential quenched from the melt and r²SCAN+rVV10 relaxed. Its lower part is held, and its back is bare. r²SCAN+rVV10 chose the places of three split water molecules on top, and found none of the potential's annealed forms lower. Learned potentials proposed the layer's packing. For this record DFT relaxed all but the 47 held atoms of the slab's 177 (Ti₃₆Si₅C₁₅H₄₆O₇₅), in a periodic cell of 13.00 by 13.00 Å at 120° (1.46 nm²) that is 30 Å high. Those atoms and that height are the full layer's.", "dft": "Plane-wave PAW DFT, with a cutoff of 540 eV (around which the plane waves fade out), the Γ point alone, Gaussian smearing of 0.01 eV and a dipole correction. Each gas is one molecule in a box, at the same cutoff. Structures were converged on r²SCAN+rVV10's own forces, to 0.05 eV/Å, or at worst 0.1, unless a doubt says otherwise, by our optimiser, in which a learned potential only chooses the next point. Each energy is then a single point with a search for lower electronic states, magnetic ones included. The values in HSE06-D3(BJ), optB88-vdW, rev-vdW-DF2 and ωB97M-V are such single points on r²SCAN+rVV10's structures, and not those methods' own minima or saddles.", "search": "The structures were proposed by the potential PET-MAD (PET-MAD-S 1.6, learned from r²SCAN without spin), with D3(BJ) added. For binding, the whole precursor was dropped on the layer from up to 32 starts, and the lowest were briefly annealed with the layer. A reaction's own start counts as bound too, unless the potential's way in to it has a hump that would hinder it. A lower start behind such a hump is noted, or listed as a reaction if it binds by over 1.8 eV. Each search's energies count from the lowest, in DFT, of a few forms of the layer alone, among them any lower one that it had itself made. These reactions were searched, unless a note says otherwise: the sort that is fastest on the clean face and up to two others, at the roomiest places that the layer leaves, and the likeliest of a few sorts of attack on the inhibitor. For each, the precursor was lowered into the layer from up to 32 starts, held with its bonds half made, and annealed. The lowest structures were climbed to saddles, or scanned along those bonds. Where the top was low, the precursor was also drawn back out by stages, to look for a higher point on its way in. DFT then converged the best path's top and its products, but didn't follow the path between them. A saddle has a negative curvature in DFT along the reacting bonds, and may have soft unstable motions besides. Where none was reached, the top is a structure that springs held, without the springs' energy, which can lie above or below the true saddle. Where the way in has a top too, the values are for the one whose free energy at 500 K is estimated to be higher, and each rate takes whichever is higher by its own method and temperature. A second learned potential also annealed some of the best structures, and its structure is used where DFT found that clearly lower. A lower pose or path, or another reaction altogether, may exist.", "states": "All of these are r²SCAN+rVV10's, unless a key names another method. An atom's number is its place in the cell, and a bonded neighbour is any atom within about 1.3 times the sum of the covalent radii, which at a saddle can be a mere contact. Energies count from the surface before the step, with any arriving gas far away. A slab's gap and edges are those of the whole thin slab at its k-points, surface states and underside included, so they aren't the material's own. The dipole is the whole cell's, and is positive where its positive end is on top. The room above a site is the mean distance to the inhibitors' nearest heavy atom from points 1.5, 3 and 4.5 Å above it, each counted up to 6 Å. Positions are those of the precursor and the atoms that hold it, with the vacuum along +z.", "rates": "Rates are by transition-state theory, from each named method's energies on r²SCAN+rVV10's structures, with a value for each temperature. The spread is the range of the methods' logarithms. rev-vdW-DF2 and optB88-vdW are close kin, so their agreement shows little. Gases are ideal, with their translation, rigid rotation, symmetry number and spin. Calculated vibrations are r²SCAN+rVV10's harmonic ones, of the whole molecule and of the surface's light atoms that it engages. A small imaginary one counts as real, and any under 50 cm⁻¹ is raised to that. Vibrations from the clean face are r²SCAN+rVV10's harmonic ones for the same sort of state without the inhibitor, so they leave out any entropy that crowding takes. Estimated vibrations come from a rule of ours, which turns a gas's rigid motions into soft vibrations and is fitted to calculated ones, so their prefactors are only typical ones. On 919 calculated states, most of them outside that fit, it misses the free energy's thermal part by 12% on average (about 13-fold in a rate at 280 °C), and by far more with bulky ligands, so it's shifted to match a like calculated state where there is one. Every site is taken to cover 0.2 nm², to match the calculated one, to ignore its neighbours and to trap each molecule that strikes it while it's empty. Desorption follows from that by detailed balance. “At once” marks a constant over kT/h, about 10¹³ s⁻¹, where this theory fails and no spread is given. A reaction's rate is how fast an unreacted site is converted for good, if that were its only reaction. A product can fall back until its by-product leaves, or until a further step uses it up, which is assumed to take a second. Only the time that a site spends unreacted is counted, so a rate can exceed that step's. The rate includes the wait for a molecule, so it can't exceed the collisions, and methods that all reach that limit may still differ on the barrier. Tunnelling, other conformers and a weakly bound molecule's free gliding are left out, so the spread isn't the whole error. These are single steps on an ideal face, and not rates of growth."}, "known_errors": ["This method's transition states missed our check against measurements: r²SCAN+rVV10 put 18 of 19, mostly of small molecules on silicon and metals, lower against the gas than experiments do, and was off by 0.38 eV on average (76% of their mean size, or 3.7 decades in a rate at 250 °C), and rev-vdW-DF2 by 0.30 eV (59%). A second check judged r²SCAN+rVV10's mean errors by pass marks that we fixed beforehand. Its measurements are mostly of small molecules, and its desorptions mostly of weakly bound ones, near 200 K. The 55 free-energy barriers to desorption from metals were 22% off, mostly too high, which passes, but is no better than guessing one value for all (rev-vdW-DF2 was 30% off, mostly too low, and misses). Without Au and Ag r²SCAN+rVV10's error is 32%, which would miss. The 31 on bare oxides and graphite were 18% off, which passes (rev-vdW-DF2 was 29% off, and misses). The 20 prefactors of desorption were 1.5 decades off, mostly too high, which only just passes, but is no better than guessing one value for all. The 16 free-energy barriers to a first reaction on metals were 26% off, mostly too low, which misses (rev-vdW-DF2 was 26% off, mostly too low, and misses). The 14 free-energy barriers to a layer's decomposition on metals were 51% off, mostly too high, which misses, and is no better than guessing one value for all (rev-vdW-DF2 was 50% off, and misses). The worst was four times too high, in a perfect layer that left its fragments no free site, and 3 more layers gave no value. The 10 chances that a precursor reacts at a collision were 4.2 decades off, too high in 8, which misses, and is no better than guessing one value for all (rev-vdW-DF2 was 4.0 decades off, too high in 8, and misses). About half of those references are our estimates from the dose that saturates a face, whereas the calculation is for its best site. The 12 chances that H₂ or CH₄ reacts at a collision with a metal were 1.6 decades off, too high in 12, which passes (rev-vdW-DF2 was 1.0 decades off, too high in 10, and passes). The 43 full layers' densities were 27% off, which misses. On metals the outcome was right for 42 of 43 molecules that react on heating, and 18 of 27 that leave whole, which misses. Another 5 of its slowest cases hadn't ended. No rate was checked for a precursor of Mo, Ru or Hf, on a native oxide, or for any precursor on a layer.", "The layer is one packing in a small periodic cell, on an ideal slab, and a missing molecule repeats in every cell. A real layer has a range of gaps, and boundaries and dirt, and can spread aside to make room. A co-reactant can also change it, as by hydrolysing a silane's remaining ligands. So these numbers don't say whether a real film grows. No barrier in a layer has been checked against a measurement.", "Forty cases on layers were searched again, from another seed and with twice the effort. In r²SCAN+rVV10, 76 bound states moved by 0.06 eV on average (5% of the binding), and three were lower by 0.2 to 0.9 eV. 126 reactions' tops moved by 0.15 eV (13% of their mean distance from the gas's level): 12 were lower by 0.2 to 1.3 eV, and 14 higher by 0.2 to 1.0. So the fastest rate at 250 °C moved over a hundredfold on 17 of 75 faces. Both searches share their potentials and their rules for sites, and can miss the same path.", "Outside the rates, energies are electronic ones, extrapolated to no smearing, with no zero-point, thermal or entropy terms and no spin–orbit coupling. They hold for this slab and coverage, and the slab's size wasn't varied for this case.", "These are calculated steps on ideal slabs, and no forecast of whether or where a film grows, even where the methods agree. A rule that we built on such steps called 22 of 50 published cases of selective deposition rightly (44%), where always saying “no selectivity” gets 25."], "on_the_full_layer": {"the_layer_alone": {"room_above_the_roomiest_site_Å": 2.7, "gap_eV": {"r²SCAN+rVV10": 3.03, "HSE06-D3(BJ)": 4.16}, "band_edges_from_the_vacuum_eV": {"r²SCAN+rVV10": {"highest_filled": -6.63, "lowest_empty": -3.6}, "HSE06-D3(BJ)": {"highest_filled": -7.3, "lowest_empty": -3.14}}, "dipole_e_Å": 1.07}, "binding": {"value": {"quantity": "adsorption energy of the whole precursor, which is negative where it binds", "eV": {"r²SCAN+rVV10": -1.14, "HSE06-D3(BJ)": -1.31, "optB88-vdW": -0.99, "rev-vdW-DF2": -0.69, "ωB97M-V": -1.3}, "agreement": "The slab's 5 methods with dispersion agree on the sign, and span 0.62 eV, or 54% of r²SCAN+rVV10's value."}, "held_by": "bonding of its Ti to the face's O, bonding of its Cl to the face's Ti and hydrogen bonding of its Cl to the face's H", "shortest_distances_Å": {"its Cl to the face's Ti": 2.54, "its Ti to the face's O": 1.99}, "height_of_its_Ti_above_the_undisturbed_layer's_highest_heavy_atom_Å": -3.3, "bader_charge_of_the_bound_molecule_e": -0.19}, "reactions": [{"sort": "an attack across the Si–O bond that anchors the inhibitor", "equation": "O–[C₃H₉Si]* + TiCl₄ → O–TiCl₃* + [C₃H₉Si]Cl", "outcome": "DFT converged a saddle, which in the learned potential leads from the whole precursor to the products. On the way in between the inhibitors, the potential found no hump that lay above both its own top of the reaction and a level 1.1 eV under the gas.", "values": [{"quantity": "energy of the saddle, from the layer and the gas apart", "eV": {"r²SCAN+rVV10": 0.32, "HSE06-D3(BJ)": 0.1, "optB88-vdW": 0.33, "rev-vdW-DF2": 0.57, "ωB97M-V": 0.22}, "agreement": "The slab's 5 methods with dispersion agree on the sign, and span 0.47 eV, or 147% of r²SCAN+rVV10's value."}, {"quantity": "barrier, from the bound precursor to the saddle", "eV": {"r²SCAN+rVV10": 1.46, "HSE06-D3(BJ)": 1.4, "optB88-vdW": 1.32, "rev-vdW-DF2": 1.26, "ωB97M-V": 1.52}, "agreement": "The slab's 5 methods with dispersion span 0.26 eV, or 18% of r²SCAN+rVV10's value."}, {"quantity": "reaction energy with all the products on the surface, from the layer and the gas apart", "eV": {"r²SCAN+rVV10": -0.89, "HSE06-D3(BJ)": -1.17, "optB88-vdW": -0.92, "rev-vdW-DF2": -0.76, "ωB97M-V": -0.99}, "agreement": "The slab's 5 methods with dispersion agree on the sign, and span 0.41 eV, or 46% of r²SCAN+rVV10's value."}, {"quantity": "reaction energy with its last product in the gas, from the layer and the gas apart", "eV": {"r²SCAN+rVV10": -0.49, "HSE06-D3(BJ)": -0.66, "optB88-vdW": -0.33, "rev-vdW-DF2": -0.36, "ωB97M-V": -0.55}, "agreement": "The slab's 5 methods with dispersion agree on the sign, and span 0.33 eV, or 67% of r²SCAN+rVV10's value."}], "states": [{"state": "the reaction's top", "energy_eV": 0.32, "lengths_Å": {"Si139–Cl179": 2.39, "Ti178–O111": 1.89, "Si139–O111": 2.05, "Ti178–Cl179": 2.45}, "height_of_its_Ti_above_the_undisturbed_layer's_highest_heavy_atom_Å": -3.4, "bonded_neighbours_Å": {"O111": "Ti178 1.89, Ti100 1.92, Si139 2.05", "Si139": "C140 1.85, C148 1.87, C144 1.89, O111 2.05, Cl179 2.39", "Ti178": "O111 1.89, O71 1.98, Cl182 2.27, Cl181 2.27, Cl179 2.45, Cl180 2.50", "Cl179": "Si139 2.39, Ti178 2.45"}, "bader_charges_e": {"O111": -1.22, "Si139": 2.92, "Ti178": 2.16, "Cl179": -0.66}, "gap_eV": {"r²SCAN+rVV10": 2.45, "HSE06-D3(BJ)": 3.48}, "dipole_e_Å": 0.64}, {"state": "the products on the surface", "energy_eV": -0.89, "lengths_Å": {"Si139–Cl179": 2.09, "Ti178–O111": 1.73, "Si139–O111": 5.45, "Ti178–Cl179": 6.37}, "height_of_its_Ti_above_the_undisturbed_layer's_highest_heavy_atom_Å": -3.4, "bonded_neighbours_Å": {"O111": "Ti178 1.73, Ti100 1.93", "Si139": "C148 1.85, C140 1.86, C144 1.86, Cl179 2.09", "Ti178": "O111 1.73, O71 2.00, Cl181 2.25, Cl182 2.26, Cl180 2.47", "Cl179": "Si139 2.09"}, "bader_charges_e": {"O111": -1.0, "Si139": 2.95, "Ti178": 2.14, "Cl179": -0.81}, "gap_eV": {"r²SCAN+rVV10": 2.86, "HSE06-D3(BJ)": 3.94}, "dipole_e_Å": 0.57}, {"state": "the surface without what leaves", "energy_eV": -0.49, "lengths_Å": {"Ti178–O111": 1.73}, "height_of_its_Ti_above_the_undisturbed_layer's_highest_heavy_atom_Å": -3.4, "bonded_neighbours_Å": {"O111": "Ti178 1.73, Ti100 1.93", "Ti178": "O111 1.73, O71 1.98, Cl182 2.25, Cl181 2.25, Cl180 2.48"}, "bader_charges_e": {"O111": -1.0, "Ti178": 2.15}, "gap_eV": {"r²SCAN+rVV10": 2.87, "HSE06-D3(BJ)": 3.94}, "dipole_e_Å": 0.57}], "positions_Å": {"the reaction's top": "O71 -1.85 6.88 15.63; Ti100 -0.19 8.15 15.36; O111 -0.70 8.39 17.19; Si139 -0.24 9.30 18.97; C140 -0.27 10.97 18.17; C144 -0.41 9.67 20.81; C148 1.42 8.46 18.95; Ti178 -1.50 6.72 17.57; Cl179 -2.43 8.35 19.15; Cl180 0.59 5.92 16.48; Cl181 -3.49 5.65 17.68; Cl182 -0.60 5.64 19.35"}}], "not_searched": ["The layer leaves no site for exchange of its Cl with the face's O–H.", "The clean face's reaction TiCl₄ → TiCl₃* + Cl* wasn't searched here."], "rates": {"celsius": [150, 250, 350], "gas_pressure_Pa": 10, "log10_collisions_with_a_site_per_second": [4.3, 4.2, 4.2], "the_whole_molecule": {"vibrations": "estimated", "entropy_of_adsorption_J_per_mol_K_at_250_C_and_1_bar": -197, "desorption": {"log10_prefactor_per_second_at_250_C": 18.3, "arrhenius_activation_energy_eV_at_250_C": {"r²SCAN+rVV10": 1.09, "rev-vdW-DF2": 0.64, "optB88-vdW": 0.94, "HSE06-D3(BJ)": 1.25, "ωB97M-V": 1.25}, "log10_rate_constant_per_second": {"r²SCAN+rVV10": [5.3, 7.8, 9.5], "rev-vdW-DF2": [10.7, 12.2, "at once"], "optB88-vdW": [7.1, 9.3, 10.7], "HSE06-D3(BJ)": [3.4, 6.2, 8.2], "ωB97M-V": [3.4, 6.3, 8.2], "spread": [7.3, 6.0, null]}}, "log10_share_of_sites_taken_if_it_did_not_react": {"r²SCAN+rVV10": [-1.1, -3.6, -5.3], "rev-vdW-DF2": [-6.4, -7.9, -9.0], "optB88-vdW": [-2.8, -5.0, -6.5], "HSE06-D3(BJ)": [-0.1, -2.0, -4.0], "ωB97M-V": [-0.1, -2.1, -4.0], "spread": [6.3, 5.9, 5.0]}}, "reactions": [{"equation": "O–[C₃H₉Si]* + TiCl₄ → O–TiCl₃* + [C₃H₉Si]Cl, where the inhibitor's group is in square brackets", "vibrations": "calculated and estimated", "over_its_transition_state_from_the_bound_molecule": {"log10_prefactor_per_second_at_250_C": 13.1, "arrhenius_activation_energy_eV_at_250_C": {"r²SCAN+rVV10": 1.51, "rev-vdW-DF2": 1.31, "optB88-vdW": 1.37, "HSE06-D3(BJ)": 1.45, "ωB97M-V": 1.57}, "log10_rate_constant_per_second": {"r²SCAN+rVV10": [-4.9, -1.5, 0.9], "rev-vdW-DF2": [-2.5, 0.5, 2.5], "optB88-vdW": [-3.2, -0.1, 2.0], "HSE06-D3(BJ)": [-4.2, -0.9, 1.4], "ωB97M-V": [-5.6, -2.0, 0.4], "spread": [3.1, 2.5, 2.1]}}, "log10_reverse_rate_constant_per_second": {"r²SCAN+rVV10": [-1.8, 1.0, 3.0], "rev-vdW-DF2": [-3.3, -0.2, 1.9], "optB88-vdW": [-2.3, 0.6, 2.6], "HSE06-D3(BJ)": [-2.6, 0.4, 2.5], "ωB97M-V": [-1.9, 1.0, 2.9], "spread": [1.5, 1.2, 1.1]}, "desorption_of_its_by_product": "at once", "log10_chance_that_a_colliding_molecule_reacts_before_it_leaves": {"r²SCAN+rVV10": [-10.2, -9.3, -8.6], "rev-vdW-DF2": [-13.2, -11.7, -10.6], "optB88-vdW": [-10.3, -9.4, -8.7], "HSE06-D3(BJ)": [-7.5, -7.1, -6.8], "ωB97M-V": [-9.0, -8.3, -7.8], "spread": [5.7, 4.6, 3.8]}, "log10_rate_per_site_per_second": {"r²SCAN+rVV10": [-6.0, -5.1, -4.4], "rev-vdW-DF2": [-8.9, -7.5, -6.4], "optB88-vdW": [-6.0, -5.1, -4.5], "HSE06-D3(BJ)": [-4.2, -2.9, -2.6], "ωB97M-V": [-5.6, -4.1, -3.6], "spread": [4.7, 4.6, 3.8]}}]}}, "on_the_layer_with_one_molecule_missing": {"the_layer_alone": {"room_above_the_roomiest_site_Å": 4.1, "gap_eV": {"r²SCAN+rVV10": 3.03, "HSE06-D3(BJ)": 4.17}, "band_edges_from_the_vacuum_eV": {"r²SCAN+rVV10": {"highest_filled": -6.65, "lowest_empty": -3.61}, "HSE06-D3(BJ)": {"highest_filled": -7.33, "lowest_empty": -3.15}}, "dipole_e_Å": 1.05}, "binding": {"doubts": ["Some of these results are doubtful; see the notes after them."], "value": {"quantity": "adsorption energy of the whole precursor, which is negative where it binds", "eV": {"r²SCAN+rVV10": -1.09, "HSE06-D3(BJ)": -1.22, "optB88-vdW": -0.93, "rev-vdW-DF2": -0.68, "ωB97M-V": -1.17}, "agreement": "The slab's 5 methods with dispersion agree on the sign, and span 0.54 eV, or 50% of r²SCAN+rVV10's value."}, "held_by": "bonding of its Ti to the face's O and bonding of its Cl to the face's Ti", "shortest_distances_Å": {"its Cl to the face's Ti": 2.58, "its Ti to the face's O": 2.0}, "height_of_its_Ti_above_the_undisturbed_layer's_highest_heavy_atom_Å": -2.7, "bader_charge_of_the_bound_molecule_e": -0.16, "changes_among_the_surface's_own_bonds": "O5–Ti67 formed", "notes_on_the_results": {"doubts": ["The whole precursor also has a lower state between the inhibitors. In r²SCAN+rVV10 it lies at -1.30 eV from the gas, and a held structure on that way in at +0.08. The rates don't wait in it, and so may be too high where it's cool."]}}, "reactions": [{"sort": "exchange of its Cl with the face's O–H", "equation": "O–H* + TiCl₄ → O–TiCl₃* + HCl", "outcome": "DFT converged a saddle, which in the learned potential leads from the whole precursor to the products. On the way in between the inhibitors, the potential found no hump that lay above both its own top of the reaction and a level 1.1 eV under the gas.", "values": [{"quantity": "energy of the saddle, from the layer and the gas apart", "eV": {"r²SCAN+rVV10": -0.3, "HSE06-D3(BJ)": -0.4, "optB88-vdW": -0.25, "rev-vdW-DF2": -0.02, "ωB97M-V": -0.19}, "agreement": "The slab's 5 methods with dispersion agree on the sign, and span 0.38 eV, or 127% of r²SCAN+rVV10's value."}, {"quantity": "barrier, from the bound precursor to the saddle", "eV": {"r²SCAN+rVV10": 0.79, "HSE06-D3(BJ)": 0.83, "optB88-vdW": 0.68, "rev-vdW-DF2": 0.66, "ωB97M-V": 0.97}, "agreement": "The slab's 5 methods with dispersion span 0.31 eV, or 39% of r²SCAN+rVV10's value."}, {"quantity": "that top less the same reaction's on the clean face, each from its own reactants apart, in its own cell and at its own best site, which needn't be the same one", "eV": {"r²SCAN+rVV10": 0.78, "HSE06-D3(BJ)": 0.9, "optB88-vdW": 0.75, "rev-vdW-DF2": 0.79, "ωB97M-V": 0.79}, "agreement": "The slab's 5 methods with dispersion agree on the sign, and span 0.15 eV, or 19% of r²SCAN+rVV10's value."}, {"quantity": "reaction energy with all the products on the surface, from the layer and the gas apart", "eV": {"r²SCAN+rVV10": -0.84, "HSE06-D3(BJ)": -1.07, "optB88-vdW": -0.83, "rev-vdW-DF2": -0.6, "ωB97M-V": -0.92}, "agreement": "The slab's 5 methods with dispersion agree on the sign, and span 0.47 eV, or 56% of r²SCAN+rVV10's value."}, {"quantity": "reaction energy with its last product in the gas, from the layer and the gas apart", "eV": {"r²SCAN+rVV10": -0.53, "HSE06-D3(BJ)": -0.72, "optB88-vdW": -0.48, "rev-vdW-DF2": -0.31, "ωB97M-V": -0.63}, "agreement": "The slab's 5 methods with dispersion agree on the sign, and span 0.41 eV, or 77% of r²SCAN+rVV10's value."}], "states": [{"state": "the reaction's top", "energy_eV": -0.3, "lengths_Å": {"H110–Cl167": 1.51, "Ti166–O38": 2.2, "O109–H110": 1.24, "Ti166–Cl167": 2.86}, "height_of_its_Ti_above_the_undisturbed_layer's_highest_heavy_atom_Å": -2.8, "other_changes_among_the_surface's_own_bonds": "O5–Ti67 formed", "bonded_neighbours_Å": {"O38": "Ti28 1.87, Ti67 1.89, Ti166 2.20", "O109": "H110 1.24, Ti166 1.89, Ti67 1.92", "H110": "O109 1.24, Cl167 1.51", "Ti166": "O109 1.89, O38 2.20, Cl168 2.22, Cl169 2.23, Cl170 2.31, Cl167 2.86", "Cl167": "H110 1.51, Ti166 2.86"}, "bader_charges_e": {"O38": -1.22, "O109": -1.14, "H110": 0.52, "Ti166": 2.15, "Cl167": -0.57}, "gap_eV": {"r²SCAN+rVV10": 2.49, "HSE06-D3(BJ)": 3.56}, "dipole_e_Å": 0.36}, {"state": "the products on the surface", "energy_eV": -0.84, "lengths_Å": {"H110–Cl167": 1.29, "Ti166–O38": 2.09, "O109–H110": 3.04, "Ti166–Cl167": 4.23}, "height_of_its_Ti_above_the_undisturbed_layer's_highest_heavy_atom_Å": -2.9, "other_changes_among_the_surface's_own_bonds": "O5–Ti67 formed", "bonded_neighbours_Å": {"O38": "Ti28 1.85, Ti67 1.92, Ti166 2.09", "O109": "Ti166 1.77, Ti67 1.87", "H110": "Cl167 1.29", "Ti166": "O109 1.77, O38 2.09, Cl169 2.24, Cl168 2.27, Cl170 2.30", "Cl167": "H110 1.29"}, "bader_charges_e": {"O38": -1.22, "O109": -1.04, "H110": 0.33, "Ti166": 2.15, "Cl167": -0.35}, "gap_eV": {"r²SCAN+rVV10": 2.75, "HSE06-D3(BJ)": 3.82}, "dipole_e_Å": 0.37}, {"state": "the surface without what leaves", "energy_eV": -0.53, "lengths_Å": {"Ti166–O38": 2.13}, "height_of_its_Ti_above_the_undisturbed_layer's_highest_heavy_atom_Å": -2.9, "other_changes_among_the_surface's_own_bonds": "O5–Ti67 formed", "bonded_neighbours_Å": {"O38": "Ti28 1.85, Ti67 1.90, Ti166 2.13", "O109": "Ti166 1.78, Ti67 1.86", "Ti166": "O109 1.78, O38 2.13, Cl168 2.23, Cl169 2.24, Cl170 2.31"}, "bader_charges_e": {"O38": -1.22, "O109": -1.04, "Ti166": 2.14}, "gap_eV": {"r²SCAN+rVV10": 2.81, "HSE06-D3(BJ)": 3.88}, "dipole_e_Å": 0.55}], "positions_Å": {"the reaction's top": "Ti28 2.60 10.19 15.59; O38 3.62 8.88 16.43; Ti67 5.00 7.74 15.81; Ti100 -0.48 8.35 15.38; O109 4.71 6.91 17.51; H110 5.27 7.18 18.59; Ti166 3.08 7.62 18.15; Cl167 5.29 7.80 19.96; Cl168 2.49 6.10 19.66; Cl169 2.29 9.51 19.03; Cl170 1.39 6.83 16.78"}}, {"sort": "an attack across the Si–O bond that anchors the inhibitor", "equation": "O–[C₃H₉Si]* + TiCl₄ → O–TiCl₃* + [C₃H₉Si]Cl"}], "not_searched": ["The clean face's reaction TiCl₄ → TiCl₃* + Cl* wasn't searched here."], "rates": {"celsius": [150, 250, 350], "gas_pressure_Pa": 10, "log10_collisions_with_a_site_per_second": [4.3, 4.2, 4.2], "the_whole_molecule": {"vibrations": "estimated", "entropy_of_adsorption_J_per_mol_K_at_250_C_and_1_bar": -193, "desorption": {"log10_prefactor_per_second_at_250_C": 18.1, "arrhenius_activation_energy_eV_at_250_C": {"r²SCAN+rVV10": 1.11, "rev-vdW-DF2": 0.69, "optB88-vdW": 0.95, "HSE06-D3(BJ)": 1.24, "ωB97M-V": 1.18}, "log10_rate_constant_per_second": {"r²SCAN+rVV10": [4.8, 7.4, 9.1], "rev-vdW-DF2": [9.8, 11.4, 12.4], "optB88-vdW": [6.8, 8.9, 10.4], "HSE06-D3(BJ)": [3.3, 6.1, 8.0], "ωB97M-V": [4.0, 6.7, 8.5], "spread": [6.5, 5.3, 4.4]}}, "log10_share_of_sites_taken_if_it_did_not_react": {"r²SCAN+rVV10": [-0.7, -3.2, -4.9], "rev-vdW-DF2": [-5.5, -7.2, -8.3], "optB88-vdW": [-2.5, -4.7, -6.2], "HSE06-D3(BJ)": [0.0, -1.9, -3.9], "ωB97M-V": [-0.2, -2.5, -4.3], "spread": [5.5, 5.3, 4.4]}}, "reactions": [{"equation": "O–H* + TiCl₄ → O–TiCl₃* + HCl", "vibrations": "calculated and from the clean face and estimated", "over_its_transition_state_from_the_bound_molecule": {"log10_prefactor_per_second_at_250_C": 13.1, "arrhenius_activation_energy_eV_at_250_C": {"r²SCAN+rVV10": 0.78, "rev-vdW-DF2": 0.65, "optB88-vdW": 0.67, "HSE06-D3(BJ)": 0.82, "ωB97M-V": 0.97}, "log10_rate_constant_per_second": {"r²SCAN+rVV10": [3.7, 5.5, 6.7], "rev-vdW-DF2": [5.3, 6.8, 7.8], "optB88-vdW": [5.1, 6.6, 7.6], "HSE06-D3(BJ)": [3.4, 5.2, 6.5], "ωB97M-V": [1.6, 3.8, 5.3], "spread": [3.7, 3.0, 2.5]}}, "log10_reverse_rate_constant_per_second": {"r²SCAN+rVV10": [6.3, 7.3, 8.0], "rev-vdW-DF2": [5.8, 6.9, 7.7], "optB88-vdW": [5.8, 6.9, 7.7], "HSE06-D3(BJ)": [4.7, 6.0, 6.9], "ωB97M-V": [4.0, 5.4, 6.4], "spread": [2.3, 1.9, 1.6]}, "desorption_of_its_by_product": {"log10_rate_constant_per_second": {"r²SCAN+rVV10": [12.5, "at once", "at once"], "rev-vdW-DF2": [12.7, "at once", "at once"], "optB88-vdW": [12.1, 12.7, 13.1], "HSE06-D3(BJ)": [12.0, 12.7, 13.1], "ωB97M-V": [12.7, "at once", "at once"], "spread": [0.7, null, null]}}, "log10_chance_that_a_colliding_molecule_reacts_before_it_leaves": {"r²SCAN+rVV10": [-1.1, -1.9, -2.3], "rev-vdW-DF2": [-4.5, -4.6, -4.6], "optB88-vdW": [-1.7, -2.4, -2.8], "HSE06-D3(BJ)": [-0.3, -1.0, -1.6], "ωB97M-V": [-2.4, -2.9, -3.2], "spread": [4.2, 3.6, 3.0]}, "log10_rate_per_site_per_second_if_it_were_the_only_reaction": {"r²SCAN+rVV10": [3.1, 2.4, 1.8], "rev-vdW-DF2": [-0.2, -0.4, -0.4], "optB88-vdW": [2.6, 1.9, 1.4], "HSE06-D3(BJ)": [3.3, 3.2, 2.6], "ωB97M-V": [1.4, 1.3, 1.0], "spread": [3.5, 3.6, 3.0]}}, {"equation": "O–[C₃H₉Si]* + TiCl₄ → O–TiCl₃* + [C₃H₉Si]Cl, where the inhibitor's group is in square brackets", "vibrations": "estimated", "over_its_transition_state_from_the_bound_molecule": {"log10_prefactor_per_second_at_250_C": 13.1, "log10_rate_constant_per_second": {"r²SCAN+rVV10": [-3.3, -0.2, 1.9], "rev-vdW-DF2": [-1.8, 1.0, 3.0], "optB88-vdW": [-1.9, 1.0, 2.9], "HSE06-D3(BJ)": [-2.6, 0.4, 2.4], "ωB97M-V": [-3.2, -0.1, 2.0], "spread": [1.5, 1.2, 1.1]}}, "log10_rate_per_site_per_second_if_it_were_the_only_reaction": {"r²SCAN+rVV10": [-4.0, -3.4, -3.0], "rev-vdW-DF2": [-7.3, -6.1, -5.3], "optB88-vdW": [-4.4, -3.7, -3.3], "HSE06-D3(BJ)": [-2.7, -1.5, -1.4], "ωB97M-V": [-3.4, -2.6, -2.3], "spread": [4.6, 4.6, 3.9]}}]}}, "notes_on_the_results": {"doubts": ["This is one patch of 1.5 nm² of one glass, whose sites differ from each other and from other patches'. It has a hollow about 5 Å deep. In r²SCAN+rVV10 its three water molecules gain 1.35, 1.05 and 0.44 eV in turn, so the last is too weakly bound to stay even in moist air, and the second would probably desorb in a hot, dry reactor."]}, "run_times": ["annealing of the layer with the learned potential PET-MAD and D3(BJ), 2 runs (165 to 177 atoms): 490 to 636 s each on 16 vCPUs (AMD EPYC).", "search for the precursor's poses on the layer with the learned potential PET-MAD and D3(BJ), 2 runs (170 to 182 atoms): 670 to 1,431 s each on 16 vCPUs (AMD EPYC, Intel Xeon).", "search for the precursor's reaction in the layer with the learned potential PET-MAD and D3(BJ), 3 runs (170 to 182 atoms): 3,015 to 7,056 s each on 16 vCPUs (AMD EPYC).", "r²SCAN+rVV10 relaxation of a molecule in the DFT code, with the learned potential PET-MAD choosing the steps, 4 runs (2 to 14 atoms): 15 to 92 s each on 8 vCPUs (AMD EPYC, Intel Xeon).", "r²SCAN+rVV10 single point of a molecule in the DFT code, with a search for lower electronic states, 4 runs (2 to 14 atoms): 16 to 109 s each on 8 vCPUs (AMD EPYC, Intel Xeon).", "r²SCAN+rVV10 relaxation, with the learned potential PET-MAD choosing the steps, 20 runs (156 to 182 atoms): 39 to 604 s each on 16 vCPUs (AMD EPYC, Intel Xeon).", "anneals by molecular dynamics, and relaxations with a learned potential, and not DFT, 5 runs (170 to 182 atoms): 41 to 207 s each on one shared H100.", "r²SCAN+rVV10 single point, with a search for lower electronic states, 17 runs (156 to 182 atoms): 143 to 446 s each on 16 vCPUs (AMD EPYC, Intel Xeon).", "r²SCAN+rVV10 held relaxation, with the learned potential PET-MAD choosing the steps, 2 runs (170 to 182 atoms): 89 to 360 s each on 16 vCPUs (AMD EPYC, Intel Xeon).", "r²SCAN+rVV10 search for a saddle in the DFT code, with the learned potential PET-MAD choosing the steps, 4 runs (170 to 182 atoms): 155 to 289 s each on 16 vCPUs (AMD EPYC, Intel Xeon).", "rev-vdW-DF2 single point, with a search for lower electronic states, 2 runs (165 to 177 atoms): 65 to 74 s each on 16 vCPUs (AMD EPYC).", "optB88-vdW single point, with a search for lower electronic states, 2 runs (165 to 177 atoms): 77 to 84 s each on 16 vCPUs (AMD EPYC).", "HSE06-D3(BJ) single point, with a search for lower electronic states, 2 runs (165 to 177 atoms): 19 to 23 s each on one H200.", "ωB97M-V single point, with a search for lower electronic states, 2 runs (165 to 177 atoms): 47 to 50 s each on one H200.", "rev-vdW-DF2 single point of a molecule in the DFT code, with a search for lower electronic states, 4 runs (2 to 14 atoms): 15 to 79 s each on 8 vCPUs (AMD EPYC, Intel Xeon).", "optB88-vdW single point of a molecule in the DFT code, with a search for lower electronic states, 4 runs (2 to 14 atoms): 11 to 77 s each on 8 vCPUs (AMD EPYC, Intel Xeon).", "HSE06-D3(BJ) single point of a molecule in the DFT code, with a search for lower electronic states, 4 runs (2 to 14 atoms): 14 to 101 s each on 8 vCPUs (AMD EPYC, Intel Xeon).", "ωB97M-V single point of a molecule in the DFT code, with a search for lower electronic states, 4 runs (2 to 14 atoms): 35 to 257 s each on 8 vCPUs (AMD EPYC, Intel Xeon).", "rev-vdW-DF2 single points on 6 structures in the DFT code, with a search for lower electronic states (182 atoms): 445 s on 16 vCPUs (AMD EPYC).", "optB88-vdW single points on 6 structures in the DFT code, with a search for lower electronic states (182 atoms): 386 s on 16 vCPUs (AMD EPYC).", "HSE06-D3(BJ) single points on 6 structures in the DFT code, with a search for lower electronic states (182 atoms): 3,611 s on 16 vCPUs (AMD EPYC).", "ωB97M-V single points on 6 structures in the DFT code, with a search for lower electronic states (182 atoms): 10,893 s on 16 vCPUs (AMD EPYC).", "r²SCAN+rVV10 force constants by finite differences in the DFT code, 4 runs (165 to 182 atoms): 244 to 3,683 s each on 16 vCPUs (AMD EPYC, Intel Xeon).", "r²SCAN+rVV10 force constants by finite differences in the DFT code (5 atoms): 97 s on 8 vCPUs (AMD EPYC).", "rev-vdW-DF2 single points on 9 structures in the DFT code, with a search for lower electronic states (170 atoms): 717 s on 16 vCPUs (AMD EPYC).", "optB88-vdW single points on 9 structures in the DFT code, with a search for lower electronic states (170 atoms): 2,723 s on 16 vCPUs (Intel Xeon).", "HSE06-D3(BJ) single points on 9 structures in the DFT code, with a search for lower electronic states (170 atoms): 5,074 s on 16 vCPUs (AMD EPYC).", "ωB97M-V single points on 9 structures in the DFT code, with a search for lower electronic states (170 atoms): 49,210 s on 16 vCPUs (Intel Xeon)."]}